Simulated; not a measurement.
{"formula": "Ba2CaAg2", "space_group": "P4/mbm", "property": "electric field gradients and quadrupole couplings", "method": {"name": "r²SCAN", "program": "dft", "known_error": "In our tests on 74 crystals, 83 quadrupole couplings of various elements lay typically 10% from the measured ones, and within 25% four times in five, though small ones can be far off."}, "notes": ["The gradients are for atoms at rest. Vzz is the tensor's principal value of largest size. A coupling is the size of eQVzz/h, for the isotope's tabulated quadrupole moment Q (Stone, IAEA, INDC(NDS)-0833, 2021)."], "caution": "Some of these results are doubtful; see the notes after them.", "structure": {"cell": {"a": 8.778, "c": 4.772}, "sites": [["Ba", "4g", 0.1709, 0.6709, 0], ["Ca", "2b", 0, 0, 0.5], ["Ag", "4h", 0.379, 0.879, 0.5]], "relaxed_in": "r²SCAN", "starting_structure": "a calculated one from the Alexandria database"}, "values": {"sites": {"Ba": {"Vzz_1e21_V_per_m2": -3.85, "asymmetry": 0.45, "Vzz_axis": "along c", "isotope": "137Ba", "quadrupole_coupling_size_MHz": 22.0, "highest_NQR_line_MHz": 11.3}, "Ca": {"Vzz_1e21_V_per_m2": 0.44, "asymmetry": 0.0, "isotope": "43Ca", "quadrupole_coupling_size_MHz": 0.432, "highest_NQR_line_MHz": 0.093}, "Ag": {"Vzz_1e21_V_per_m2": 5.04, "asymmetry": 0.04}}}, "ground_state": {"method": "r²SCAN", "program": "dft", "energy_above_hull_meV_per_atom": 14, "magnetic_order": "none"}, "notes_on_the_results": {"notes": ["At Ca and Ag, a coarser mesh of k-points may change the gradient by up to a quarter, or by 0.04 × 10²¹ V/m² where it is small."]}, "run_times": {"this_property": ["r²SCAN single point with electric field gradients, 2 runs (10 atoms): 14 s (504 k-points) and 19 s (1,078 k-points) on 16 vCPUs (AMD EPYC)."]}}